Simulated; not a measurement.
{"formula": "AgInGa4Te8", "space_group": "C2", "property": "spin–orbit splittings at the band edges", "method": {"name": "r²SCAN with spin–orbit coupling", "program": "dft", "known_error": "In our tests on 11 semiconductors with no atom heavier than tellurium, r²SCAN's split-off energies were typically 5% under the measured ones (in Carrier and Wei, arXiv:cond-mat/0403409), while its gaps are usually too narrow, and its spin splittings have had only one test against measurement (Sakano et al., arXiv:1205.3005)."}, "notes": ["The bands, and so the gap, were made self-consistent with spin–orbit coupling, with no atom moved.", "Coordinates of k are in the reciprocal axes of the conventional cell.", "The remaining notes are on the crystal's structure and ground state.", "r²SCAN+rVV10 puts Cu's and Ag's filled d levels too high, so such a compound's gap is typically 0.6 to 1.1 eV too narrow, and can close.", "With spin–orbit coupling a gap in r²SCAN+rVV10 is usually too narrow, so it needn't be nearer the real one than the gap without."], "caution": "Some of these results are doubtful; see the notes after them.", "structure": {"cell": {"a": 8.652, "b": 11.828, "c": 8.65, "beta": 90.25}, "sites": [["Ag", "2a", 0, 0, 0], ["In", "2b", 0, 0.5052, 0.5], ["Ga", "2a", 0, 0.5145, 0], ["Ga", "2b", 0, 0.99, 0.5], ["Ga", "4c", 0.2379, 0.7528, 0.2463], ["Te", "4c", 0.0079, 0.366, 0.2352], ["Te", "4c", 0.0204, 0.8635, 0.7429], ["Te", "4c", 0.2319, 0.1395, 0.4861], ["Te", "4c", 0.2452, 0.6398, 0.9879]], "relaxed_in": "r²SCAN+rVV10", "starting_structure": "a guess, made by putting other elements into another crystal's structure, and relaxing or resizing it with learned potentials"}, "values": {"r²SCAN_gap_without_the_coupling_eV": 0.58, "r²SCAN_gap_with_the_coupling_eV": 0.41, "valence_top_at": "near k = (0, 0, 0.01)", "conduction_bottom_at": "near k = (0, 0, 0.01)", "valence_split_off_energy_eV": 0.56, "valence_spin_splitting_meV": 0, "valence_spin_splitting_coefficient_α_eV_Å": 0.16, "conduction_spin_splitting_meV": 8, "conduction_spin_splitting_coefficient_α_eV_Å": 0.55}, "ground_state": {"method": "r²SCAN+rVV10", "program": "dft", "energy_above_hull_meV_per_atom": 0, "magnetic_order": "none"}, "notes_on_the_results": {"notes": ["r²SCAN's gap with the coupling, 0.41 eV, is well under HSE06's with spin–orbit coupling, 0.73, which can make the spin splittings many times too large.", "Without the coupling, the valence edge at Γ has three levels within 178 meV. With it, the second pair of levels there lies 118 meV lower than the first, and the third 636 meV lower. That fits one threefold level which the crystal field has split, with a split-off energy of 563 meV, though the levels' orbitals weren't examined.", "Without the coupling, the conduction edge isn't a threefold level that lies clear of the other bands, so it gets no split-off energy.", "Spins at the valence edge: the band's two branches lie within 1 meV of each other. Near Γ they part by 2αk, with a linear coefficient α of 0.16 eV Å along [1 0 1], 0.13 along [1 0 −1], and 0.09 at right angles to both. The spins mix Rashba's pattern with a radial one. Their component along any one axis makes up at most 70% of their squared length, with each direction of k weighted by its splitting squared. But the spin–orbit field that splits the branches keeps less to one axis than the spins do, since they follow it more fully along some axes than along others. The field's share, which is the largest α² over the sum of α² along α's three principal axes, is 52%, and counts as the overall share. Rashba's pattern makes up 17% of the spins' squared length, with the same weights.", "Spins at the conduction edge: the band's two branches lie 8.2 meV apart. The edge lies 0.008 Å⁻¹ from Γ, where time reversal makes them meet, and 2.1 meV lower than the band there. Near Γ they part by 2αk, with a linear coefficient α of 0.55 eV Å roughly along [0 0 1] and 0.07 across it. The spins keep mostly to one axis, roughly along [1 0 0]. Their component along it makes up 98% of their squared length, with each direction of k weighted by its splitting squared. Rashba's pattern makes up 61% of the spins' squared length, with the same weights."]}, "run_times": {"this_property": ["r²SCAN single point (14 atoms, 24 k-points): 22 s on 4 vCPUs (AMD EPYC).", "r²SCAN single point (14 atoms, 96 k-points): 16 s on 16 vCPUs (AMD EPYC).", "r²SCAN single point with band energies, 2 runs (14 atoms, 63 k-points): 18 s (bands at 13 k-points) and 47 s (bands at 113 k-points) on 16 vCPUs (AMD EPYC).", "r²SCAN+SOC single point with band energies (14 atoms, 45 k-points, with a search for the band edges over many further k-points): 1.9 min on 16 vCPUs (AMD EPYC).", "Together these used 53 vCPU-minutes."]}}